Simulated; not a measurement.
{"material": "amorphous Ti₀.₇Al₀.₃O₁.₈₅ on Si", "family": "amorphous insulators on silicon, germanium and other cubic channels", "design": {"channel": "Si", "host": "Ti", "guest": "Al", "share": 0.3, "nitrogen": 0}, "what": "one cell of amorphous Ti₀.₇Al₀.₃O₁.₈₅", "formula": "Al12Ti28O74", "method": "Quenched from the melt with the learned potential PET-MAD, which also gave the vibrations, and relaxed with its cell in r²SCAN (our DFT code). The gap with vibrations is from one snapshot, so its difference from the gap at rest is noisy. A gap is at Γ. It passes over one filled level for every 20 anions, and up to as many empty ones that are spread over fewer than ten atoms. The number of empty levels that are passed over is 0 in r²SCAN, 0 in HSE06, and in dielectric-dependent PBE0 0 at rest and 1 in the snapshot. So those four gaps may not all end on the same level. With no empty level passed over in each, and the same filled ones, the gaps would be 3.36, 4.55, 5.43 and 5.03 eV. Our DFT code is version 0.2.0, and VASP is version 6.6.1, in our patched build r10. PET-MAD gives forces in two ways, as the gradient of its energy and by a quicker direct prediction, which needn't agree with it. This cell was quenched with the gradient, and the glasses in the method's own check against measurements with the direct forces. The optical permittivity is from r²SCAN in VASP.", "check_against_measurements": {"summary": "This method failed its check, against internal photoemission from one group on 12 channels and photoemission from seven groups on silicon. Between channels, a change in the insulator's conduction edge over the channel's valence edge was 0.68 eV off (root mean square), where 0.5 was allowed and predicting no change gives 0.70. A change of insulator was 0.69 eV off for electrons, against 0.64, and 0.87 for holes, against 0.92. Without silica, both were about twice as far off as predicting no change. Against internal photoemission, the conduction edges of insulators other than silica lay 0.5 eV too low on silicon, on average, and 0.5 eV too high on germanium. Barriers for holes were 0.7 eV too high on average, and Al₂O₃'s and HfO₂'s on silicon 0.9 to 2.3 eV too high. Nine of the alloy channels weren't compared, SiGe among them. The channel's gap, which the barrier for electrons subtracts, is unchecked, as are the density, the permittivity and the bonds.", "properties": {}}, "caveats": ["By our own rule, a cell is partly crystallised if its cations' strongest Bragg peak is over half a perfect crystal's. Glassy ones have 0.15 to 0.4 of it, and some lie between.", "The hybrid's gaps of these glasses can miss those of real films by about 2 eV either way. Silica's is 9.9 eV against a measured 8.9 (Afanas'ev and Stesmans, 2000)."], "quench_ps": 14.1, "partly_crystallised": false, "density_g_cm3": 3.069, "optical_permittivity_zz": 3.829, "gap_ev": {"r2scan": 3.356, "hse06": 4.547, "dielectric_dependent_pbe0": 5.429, "dielectric_dependent_pbe0_with_vibrations": 5.105}, "cations": {"Al": {"anions_around": 4.5, "median_bond_angstrom": 1.804}, "Ti": {"anions_around": 5.071, "median_bond_angstrom": 1.904}}, "largest_force_left_ev_angstrom": 0.053, "structure_from_learned_potential": {"lattice_angstrom": [[11.622, 0.0, 0.0], [0.0, 11.622, 0.0], [0.0, 0.0, 11.622]], "sites_fractional": [["Al", 0.8722, 0.2439, 0.3156], ["O", 0.6714, 0.3761, 0.5556], ["O", 0.4282, 0.385, 0.5897], ["O", 0.7788, 0.8535, 0.7369], ["O", 0.9182, 0.9531, 0.5199], ["O", 0.122, 0.9267, 0.6237], ["Al", 0.8288, 0.9899, 0.8137], ["Al", 0.4774, 0.1538, 0.0182], ["O", 0.8132, 0.8116, 0.0888], ["Ti", 0.3312, 0.5515, 0.8503], ["O", 0.3244, 0.1351, 0.0118], ["O", 0.4413, 0.921, 0.6565], ["Ti", 0.0396, 0.1331, 0.1234], ["Ti", 0.6978, 0.7271, 0.7899], ["O", 0.8098, 0.6411, 0.9005], ["O", 0.5014, 0.1813, 0.1748], ["O", 0.2442, 0.0199, 0.8079], ["Ti", 0.9991, 0.033, 0.6515], ["O", 0.8702, 0.0928, 0.3191], ["O", 0.8776, 0.2872, 0.4603], ["Ti", 0.2687, 0.2961, 0.0232], ["Al", 0.2249, 0.664, 0.1023], ["O", 0.827, 0.5341, 0.4693], ["O", 0.839, 0.5295, 0.1284], ["Al", 0.2127, 0.1777, 0.479], ["Ti", 0.6093, 0.9069, 0.0124], ["O", 0.6251, 0.4051, 0.094], ["O", 0.0208, 0.6452, 0.039], ["O", 0.8174, 0.0656, 0.6722], ["O", 0.9773, 0.4663, 0.6066], ["O", 0.2813, 0.7996, 0.5909], ["O", 0.7462, 0.3194, 0.2591], ["O", 0.7326, 0.9787, 0.9278], ["O", 0.3699, 0.6287, 0.1546], ["Ti", 0.0899, 0.5044, 0.96], ["Ti", 0.0964, 0.5458, 0.6865], ["O", 0.534, 0.822, 0.1332], ["O", 0.2232, 0.4111, 0.923], ["O", 0.9973, 0.6835, 0.5034], ["Ti", 0.3357, 0.4902, 0.2337], ["Ti", 0.8247, 0.9534, 0.1662], ["O", 0.7629, 0.5795, 0.6917], ["Ti", 0.5418, 0.2912, 0.5424], ["O", 0.1705, 0.5636, 0.2023], ["O", 0.2498, 0.4966, 0.7173], ["O", 0.8209, 0.2744, 0.0477], ["Ti", 0.8656, 0.6682, 0.0472], ["Al", 0.7745, 0.393, 0.1247], ["O", 0.4289, 0.3046, 0.9842], ["O", 0.69, 0.0194, 0.1325], ["Al", 0.0068, 0.5344, 0.4724], ["Ti", 0.1289, 0.7815, 0.5624], ["Ti", 0.8272, 0.3931, 0.5532], ["Ti", 0.8238, 0.4894, 0.802], ["O", 0.1564, 0.553, 0.5303], ["Ti", 0.4047, 0.797, 0.2094], ["O", 0.7854, 0.7666, 0.489], ["O", 0.0775, 0.8511, 0.4053], ["Ti", 0.0146, 0.529, 0.2061], ["Ti", 0.5732, 0.3078, 0.2465], ["Al", 0.2013, 0.9449, 0.1725], ["O", 0.1399, 0.9864, 0.0437], ["Ti", 0.2792, 0.9682, 0.667], ["O", 0.2888, 0.0905, 0.5788], ["O", 0.2876, 0.1661, 0.3472], ["O", 0.8437, 0.1461, 0.8671], ["O", 0.6113, 0.7832, 0.8984], ["O", 0.8307, 0.3457, 0.7161], ["O", 0.0945, 0.0283, 0.246], ["O", 0.5037, 0.0058, 0.9827], ["O", 0.2747, 0.3616, 0.1614], ["O", 0.4076, 0.6235, 0.5721], ["O", 0.0761, 0.1083, 0.471], ["O", 0.9976, 0.4991, 0.8307], ["O", 0.0933, 0.6961, 0.7005], ["O", 0.034, 0.4262, 0.0741], ["Ti", 0.4113, 0.0948, 0.3001], ["O", 0.9544, 0.671, 0.2634], ["O", 0.4798, 0.4294, 0.246], ["Ti", 0.4314, 0.7464, 0.6614], ["Ti", 0.2923, 0.4525, 0.546], ["O", 0.0128, 0.1814, 0.689], ["O", 0.5337, 0.2519, 0.3856], ["O", 0.127, 0.2003, 0.0016], ["O", 0.6482, 0.9595, 0.5342], ["O", 0.3425, 0.5165, 0.3919], ["O", 0.4652, 0.022, 0.4179], ["O", 0.2248, 0.6176, 0.9583], ["O", 0.2349, 0.7998, 0.1569], ["O", 0.4676, 0.4956, 0.8906], ["O", 0.5993, 0.6002, 0.4369], ["O", 0.4279, 0.7488, 0.3507], ["Al", 0.8714, 0.2034, 0.7326], ["Ti", 0.9939, 0.0134, 0.3801], ["O", 0.3787, 0.6926, 0.7943], ["O", 0.6006, 0.7204, 0.6596], ["O", 0.5389, 0.158, 0.6151], ["O", 0.9909, 0.2439, 0.2159], ["Ti", 0.759, 0.1433, 0.9988], ["O", 0.218, 0.3258, 0.5134], ["Ti", 0.5696, 0.3819, 0.9518], ["Al", 0.2067, 0.0702, 0.9427], ["Ti", 0.7768, 0.9093, 0.5797], ["Al", 0.4513, 0.6228, 0.4287], ["O", 0.0106, 0.46, 0.3404], ["O", 0.6151, 0.2102, 0.9597], ["O", 0.9758, 0.966, 0.7879], ["O", 0.9068, 0.0573, 0.0785], ["Al", 0.5126, 0.0198, 0.5611], ["O", 0.878, 0.8894, 0.3003], ["O", 0.7045, 0.4338, 0.8802], ["Ti", 0.9394, 0.7679, 0.3811], ["Ti", 0.7135, 0.6311, 0.5298], ["O", 0.3472, 0.9654, 0.2204]]}, "structure_after_r2scan": {"lattice_angstrom": [[11.629, -0.272, 0.331], [-0.272, 11.212, -0.344], [0.331, -0.344, 11.844]], "sites_fractional": [["Al", 0.84, 0.2437, 0.3197], ["O", 0.6714, 0.4378, 0.5739], ["O", 0.4206, 0.4213, 0.5793], ["O", 0.7552, 0.8603, 0.7046], ["O", 0.9175, 0.9637, 0.4719], ["O", 0.139, 0.9513, 0.5743], ["Al", 0.8431, 0.9714, 0.7845], ["Al", 0.494, 0.1343, 0.0152], ["O", 0.8476, 0.7774, 0.086], ["Ti", 0.3378, 0.5609, 0.8553], ["O", 0.3356, 0.111, 0.0134], ["O", 0.4248, 0.9467, 0.6349], ["Ti", 0.0131, 0.1868, 0.1007], ["Ti", 0.6987, 0.722, 0.7726], ["O", 0.8371, 0.5033, 0.0027], ["O", 0.4963, 0.174, 0.1741], ["O", 0.2346, 0.0335, 0.8081], ["Ti", 0.0098, 0.0456, 0.5903], ["O", 0.8638, 0.0898, 0.294], ["O", 0.8384, 0.2847, 0.4648], ["Ti", 0.2869, 0.2726, 0.0069], ["Al", 0.1988, 0.6434, 0.1168], ["O", 0.8418, 0.549, 0.4907], ["O", 0.8773, 0.4836, 0.1983], ["Al", 0.2166, 0.2115, 0.4848], ["Ti", 0.6057, 0.8838, 0.0007], ["O", 0.6429, 0.4027, 0.0926], ["O", 0.0486, 0.6118, 0.0625], ["O", 0.8358, 0.0651, 0.6532], ["O", 0.9738, 0.4815, 0.6185], ["O", 0.2383, 0.8173, 0.6789], ["O", 0.7361, 0.3008, 0.2402], ["O", 0.7597, 0.9452, 0.9121], ["O", 0.3565, 0.6249, 0.1577], ["Ti", 0.1064, 0.4647, 0.9637], ["Ti", 0.0887, 0.5461, 0.7103], ["O", 0.5073, 0.8254, 0.1167], ["O", 0.2387, 0.3864, 0.9105], ["O", 0.0029, 0.7393, 0.507], ["Ti", 0.3321, 0.4872, 0.2318], ["Ti", 0.8301, 0.9275, 0.1598], ["O", 0.8081, 0.6092, 0.7879], ["Ti", 0.5426, 0.3343, 0.5375], ["O", 0.1697, 0.5221, 0.2072], ["O", 0.2475, 0.5167, 0.7251], ["O", 0.8641, 0.25, 0.0528], ["Ti", 0.9034, 0.6337, 0.117], ["Al", 0.793, 0.3809, 0.1096], ["O", 0.4561, 0.2781, 0.9604], ["O", 0.7002, 0.9837, 0.1126], ["Al", 0.0046, 0.5767, 0.4993], ["Ti", 0.0763, 0.8006, 0.6391], ["Ti", 0.8274, 0.4026, 0.5698], ["Ti", 0.8295, 0.4713, 0.8477], ["O", 0.1496, 0.5991, 0.5635], ["Ti", 0.3817, 0.8, 0.2091], ["O", 0.7767, 0.7667, 0.4863], ["O", 0.0415, 0.9041, 0.2892], ["Ti", 0.0245, 0.4453, 0.2404], ["Ti", 0.5723, 0.3152, 0.2348], ["Al", 0.166, 0.9302, 0.1777], ["O", 0.156, 0.9235, 0.0328], ["Ti", 0.2691, 0.006, 0.6631], ["O", 0.2847, 0.1387, 0.5879], ["O", 0.2943, 0.1992, 0.3545], ["O", 0.872, 0.1221, 0.8541], ["O", 0.6131, 0.7496, 0.8973], ["O", 0.8356, 0.3386, 0.7196], ["O", 0.1012, 0.0927, 0.205], ["O", 0.5156, 0.9862, 0.9544], ["O", 0.2922, 0.3433, 0.1404], ["O", 0.3947, 0.6699, 0.5605], ["O", 0.0804, 0.1337, 0.4583], ["O", 0.0133, 0.4641, 0.8419], ["O", 0.0485, 0.6943, 0.7519], ["O", 0.0566, 0.3674, 0.0698], ["Ti", 0.3946, 0.0993, 0.2928], ["O", 0.9467, 0.682, 0.2662], ["O", 0.4774, 0.4371, 0.2303], ["Ti", 0.3853, 0.78, 0.6735], ["Ti", 0.2852, 0.4924, 0.548], ["O", 0.0292, 0.1798, 0.6755], ["O", 0.5483, 0.2953, 0.385], ["O", 0.1356, 0.1719, 0.994], ["O", 0.642, 0.9752, 0.5244], ["O", 0.3359, 0.5329, 0.3902], ["O", 0.461, 0.042, 0.4053], ["O", 0.2318, 0.6021, 0.9685], ["O", 0.2135, 0.7806, 0.1865], ["O", 0.4646, 0.5127, 0.9186], ["O", 0.5884, 0.6012, 0.4153], ["O", 0.4262, 0.7708, 0.3433], ["Al", 0.8891, 0.1994, 0.7314], ["Ti", 0.0095, 0.0621, 0.3327], ["O", 0.3929, 0.7034, 0.8028], ["O", 0.6207, 0.6676, 0.6517], ["O", 0.5381, 0.1929, 0.5966], ["O", 0.9803, 0.2806, 0.2524], ["Ti", 0.7811, 0.1038, 0.9939], ["O", 0.2006, 0.3631, 0.5216], ["Ti", 0.563, 0.4045, 0.9619], ["Al", 0.2123, 0.035, 0.9555], ["Ti", 0.7711, 0.9226, 0.555], ["Al", 0.4468, 0.6475, 0.4183], ["O", 0.0323, 0.4788, 0.3836], ["O", 0.6489, 0.173, 0.9889], ["O", 0.9766, 0.916, 0.71], ["O", 0.922, 0.0429, 0.0749], ["Al", 0.5105, 0.0458, 0.5415], ["O", 0.8048, 0.8623, 0.2966], ["O", 0.6803, 0.4099, 0.8601], ["Ti", 0.9187, 0.8015, 0.3695], ["Ti", 0.6951, 0.6172, 0.5152], ["O", 0.3147, 0.9674, 0.2282]]}, "run_times": ["r²SCAN and HSE06 on the channel's crystal in our DFT code (8 atoms): 26 s on 16 vCPUs (Intel Xeon).", "melt and quench of the insulator on the channel with PET-MAD, 10 runs (218 atoms): 627 to 1,210 s each on 16 vCPUs (AMD EPYC, Intel Xeon).", "r²SCAN relaxation of the stack in our DFT code, 10 runs (218 atoms): 109 to 394 s each on 16 vCPUs (AMD EPYC, Intel Xeon).", "melt, quench and vibrations of the glass with PET-MAD, on its energy's gradient, 6 runs (114 atoms): 4,438 to 4,756 s each on 4 vCPUs (AMD EPYC).", "r²SCAN relaxation of the glass in our DFT code, 6 runs (114 atoms): 216 to 550 s each on 16 vCPUs (AMD EPYC, Intel Xeon).", "levels of the glass in our DFT code, once with HSE06 and twice with dielectric-dependent PBE0, 6 runs (114 atoms): 362 to 529 s each on 16 vCPUs (AMD EPYC, Intel Xeon)."]}